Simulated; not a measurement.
{"formula": "TlAg2TcBr8", "space_group": "P-1", "property": "magnetic ground state among collinear orders", "method": {"name": "r²SCAN+rVV10", "program": "dft", "known_error": "On oxides and halides that come out as metals without a U in our tests, it told rightly whether a magnet has a net moment or is an antiferromagnet in 25 of 44, and gave moments to 32 of 38 that have no magnetic order. Its competing phases and elements may have used any of our builds. Put on one zero, their energies agreed within 0.13 meV per atom in nine of ten, but about one magnetic run in fifty ended in another state."}, "notes": ["The moments are spins alone, and a site's is that within a sphere whose radius is about 0.4 of its atom's shortest bond. That holds only a third to three quarters of a 4d or 5d ion's spin.", "A label such as Br3 counts that element's sites, in the structure's order.", "The values with spin–orbit coupling rest on a further run, with no atom moved and the spins started along c. All the others leave it out.", "Without a U, r²SCAN+rVV10 can turn an insulating oxide or halide with moments into a metal.", "r²SCAN+rVV10 can give a metal moments that are too large, or that the real one lacks, and can choose the wrong order."], "caution": "Some of these results are doubtful; see the notes after them.", "values": {"magnetic_order": "antiferromagnetic", "kind_of_order_is_decided_in_this_method": true, "net_moment_μB_per_formula_unit": 0.0, "site_moments_μB": {"Tl": [0.15, -0.15], "Tc": [1.97, -1.97], "Br3": [0.03, -0.03], "Br4": [0.11, -0.11]}, "with_spin_orbit": {"sizes_of_spin_moments_μB": {"Tc": 1.95}}, "without_it_on_the_same_k_points": {"sizes_of_spin_moments_μB": {"Tc": 1.97}}, "list_of_orders": [{"order": "the ground state's order (spins opposed in all of the Tc–Tc pairs at 6.56 Å, all at 6.72 Å and none at 8.44 Å)", "energy_meV_per_magnetic_atom": -4.4}, {"order": "parallel spins", "energy_meV_per_magnetic_atom": 0}, {"order": "spins opposed in none of the Tc–Tc pairs at 6.56 Å, all at 6.72 Å and none at 8.44 Å", "energy_meV_per_magnetic_atom": 2.1}, {"order": "spins opposed in none of the Tc–Tc pairs at 6.56 Å, all at 6.72 Å and all at 8.44 Å", "energy_meV_per_magnetic_atom": 4.8}]}, "structure": {"cell": {"a": 6.716, "b": 6.559, "c": 8.439, "alpha": 69.09, "beta": 88.74, "gamma": 78.62}, "sites": [["Tl", "1a", 0, 0, 0], ["Ag", "2i", 0.4749, 0.2616, 0.2069], ["Tc", "1b", 0, 0, 0.5], ["Br", "2i", 0.0593, 0.2813, 0.2148], ["Br", "2i", 0.134, 0.2178, 0.6492], ["Br", "2i", 0.3498, 0.7758, 0.5059], ["Br", "2i", 0.4074, 0.7355, 0.0905]], "relaxed_in": "r²SCAN+rVV10", "starting_structure": "a calculated one from the Alexandria database"}, "ground_state": {"method": "r²SCAN+rVV10", "program": "dft", "energy_above_hull_meV_per_atom": 47}, "notes_on_the_results": {"notes": ["By their coarse meshes of k-points, the list's energies can be several meV off.", "Spins are opposed in all of the Tc–Tc pairs at 6.56 Å and in all at 6.72 Å. The spins form alternating (110) layers, 5.0 Å apart. With its spins parallel, the net moment is 2.03 μB per formula unit, which counts the spin outside the spheres too.", "This is the lowest state found from 17 collinear starts. The list's distances and energies, per Tc, are from rougher runs with fewer k-points, on the structure relaxed from parallel spins. With the full k-points, and relaxed only where that promised a gain, this state lies 4.7 meV per Tc below parallel spins. Relaxing this order promised next to no gain, so its structure is the one to which the parallel start relaxed. The list leaves out further states, from +6.4 up."]}}